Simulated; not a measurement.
{"material": "amorphous Mo₅₈N₃₃Ti₉", "nominal_atomic_percent": {"Mo": 58.0, "N": 33.0, "Ti": 9.0}, "how_its_cells_were_made": "The learned potential PET-MAD-S 1.6 cooled 6 melts of about 100 atoms (starting temperature 3100 to 3500 K) at 68 to 77 K/ps, with its pressure corrected to DFT's, to 45% of their starting temperature, and then to 300 K in a few ps. VASP, in r²SCAN at one k-point, without spin, then relaxed each glass's atoms and volume at 0 K. Springs keep nitrogen atoms from pairing while a cell is hot, so a real melt might lose that nitrogen as gas. So fast a quench leaves more disorder than a real glass has, and the composition may really crystallise or unmix.", "cell": "Number 6 of 6. One cell's values scatter about the glass's.", "atoms_in_the_cell": {"Mo": 59, "N": 34, "Ti": 9}, "structure": {"method": "A learned potential's quench, relaxed in r²SCAN by VASP.", "cubic_cell_side_angstrom": 10.912, "positions_angstrom": {"Mo": [[7.66, 6.38, 9.08], [4.04, 2.0, 8.45], [0.26, 8.02, 3.38], [7.13, 7.9, 6.69], [2.38, 10.78, 8.26], [0.76, 9.47, 6.15], [6.5, 1.97, 9.93], [7.45, 7.22, 3.91], [1.38, 2.3, 9.14], [1.51, 5.29, 3.85], [8.46, 5.7, 6.31], [4.1, 1.63, 0.51], [0.33, 1.24, 6.93], [8.95, 10.43, 7.18], [6.23, 0.17, 1.34], [7.6, 9.27, 9.24], [2.52, 8.16, 4.71], [8.56, 0.54, 10.9], [6.6, 3.54, 7.5], [3.41, 6.22, 5.93], [2.31, 6.8, 2.08], [6.32, 0.64, 7.53], [8.53, 3.33, 0.61], [1.91, 0.04, 10.87], [10.9, 5.72, 1.23], [9.71, 5.98, 3.66], [1.91, 2.32, 4.78], [9.79, 4.77, 8.55], [6.76, 10.38, 5.21], [4.3, 0.89, 3.27], [9.12, 2.04, 8.41], [9.27, 8.74, 5.02], [4.66, 10.56, 9.86], [1.99, 9.94, 2.73], [6.08, 2.29, 4.62], [9.82, 7.29, 10.31], [1.85, 1.59, 2.19], [3.83, 3.7, 3.29], [8.05, 4.06, 3.64], [8.42, 1.79, 5.85], [5.49, 6.0, 2.39], [10.34, 10.68, 1.94], [9.78, 7.74, 7.62], [4.25, 2.97, 6.08], [0.31, 6.45, 5.98], [6.21, 3.2, 1.89], [8.18, 1.17, 2.94], [1.09, 5.82, 9.13], [5.98, 5.29, 5.36], [7.8, 5.91, 1.19], [0.6, 8.67, 0.72], [1.94, 7.96, 7.85], [10.66, 3.27, 2.82], [8.89, 8.37, 1.82], [5.14, 8.42, 4.69], [10.25, 3.79, 5.71], [10.82, 9.8, 9.04], [10.82, 1.91, 0.39], [6.03, 4.56, 10.43]], "N": [[4.22, 7.15, 1.22], [4.69, 2.99, 10.07], [2.62, 9.26, 0.86], [4.4, 0.04, 7.74], [1.84, 5.8, 0.21], [2.05, 2.18, 0.2], [7.88, 7.7, 10.9], [2.48, 1.86, 7.04], [10.57, 3.85, 0.81], [4.9, 4.63, 7.0], [3.75, 9.8, 3.88], [5.71, 9.48, 0.27], [4.58, 4.35, 1.36], [2.3, 4.08, 8.94], [5.92, 4.26, 3.65], [0.85, 7.91, 9.67], [5.99, 8.11, 2.88], [8.53, 3.56, 7.02], [5.22, 7.15, 6.28], [10.7, 10.61, 10.88], [6.17, 7.91, 8.66], [10.9, 3.1, 7.83], [2.9, 4.29, 5.16], [6.3, 0.48, 3.46], [8.73, 10.74, 4.98], [1.89, 6.02, 7.21], [7.87, 0.39, 8.89], [8.26, 10.31, 1.75], [1.79, 3.44, 2.98], [1.38, 0.31, 5.25], [4.41, 5.98, 9.9], [8.14, 4.8, 10.22], [3.35, 8.95, 9.01], [9.36, 2.54, 4.14]], "Ti": [[3.23, 4.52, 10.61], [10.54, 0.68, 4.41], [4.74, 8.92, 7.53], [3.41, 0.02, 5.71], [1.72, 4.02, 6.99], [2.98, 7.59, 10.52], [5.78, 7.49, 10.8], [5.21, 6.12, 8.15], [4.44, 8.99, 2.0]]}}, "density": {"method": "The volume that VASP's r²SCAN gave after the learned potential's quench.", "known_error": "Against 31 measured amorphous metals it was 3% high on average, and its root-mean-square error in a change was 9%.", "g_per_cm3": 8.39}, "resistivity": {"method": "Calculated by the Kubo–Greenwood formula, in r²SCAN without spin, by our plane-wave PAW DFT code, at 500 eV on a shifted 3×3×3 mesh. The formula's delta function is broadened to a half-width of 0.1 eV at 1/e of its height. The conductivity is averaged over the axes. The structure is VASP's relaxed one, with no thermal motion, so the temperature enters only by the Fermi function. Spin–orbit coupling, localisation beyond the cell, and a real sample's impurities, voids and surfaces are left out.", "known_error": "It narrowly missed our bar on 93 measured amorphous metals with under 40% of Mn, Fe and Co. It was about 10% low on average, and the root-mean-square error of the logarithm was 26% (32% among films), against 53% for one constant. By a split made afterwards, the 71 that are based on transition metals give 21% against 28%, with 83% of clearly different pairs in the right order, where our bar is 85%. All ten that measure over 300 µΩ cm came out at 0.4 to 0.7 of that. Only one of the 93 held nitrogen, and none was a boride or phosphide of an early transition metal.", "cautions": ["Some of these results are doubtful; see the notes after them."], "at_300_k_microohm_cm": 191.0, "at_other_broadenings_microohm_cm": {"0.05 eV": 192.0, "0.2 eV": 183.0, "0.4 eV": 172.0}, "notes_on_the_results": {"cautions": ["In this cell, the program found no broadening at which the conductivity is level at 300 K.", "Among the checked alloys that were calculated at 100 to 200 µΩ cm, one constant did as well as this method (22%), so a small difference from another such alloy may not be real."]}}, "density_of_states": {"method": "Our sums over the same levels, in r²SCAN without spin, by our plane-wave PAW DFT code, each broadened by exp(−x²/s²) with s = 0.15 eV, and counting both spins.", "known_error": "It wasn't checked against measurements. A measured Sommerfeld coefficient is larger than the bare one, by the electrons' coupling to vibrations and spins.", "at_the_fermi_level_per_ev_and_atom": 0.52}, "run_times": ["r²SCAN ground state and Kubo–Greenwood sums in our DFT code (102 atoms): 172 s on 16 vCPUs (AMD EPYC)."]}